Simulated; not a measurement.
{"formula": "GaP", "space_group": "F-43m", "property": "the electronic and static permittivities, Born charges and optical vibrations at Γ", "method": {"name": "the dielectric response, starting from the crystal as relaxed in PBE+D3", "program": "our DFT code", "run_in": "PBE+D3", "as_run": ["Our DFT code calculated the response to a field and the vibrations at Γ by perturbation theory in PBE+D3, for the relaxed crystal. The k-mesh may be coarse for the vibrations. It wasn't refined further, since a small error in their forces would change the static permittivity by under 4%."], "by_quantity": ["birefringence: PBE+D3, of the electrons alone, at long wavelengths; in size", "refractive index: PBE+D3, of the electrons alone, at long wavelengths"], "in_general": "Perturbation theory gives the electronic permittivity and, except in most magnets, the Born charges. Where it can't take the ground state's functional, another stands in. Harmonic vibrations give the ions' part. Against measurements, r²SCAN's electronic permittivity was typically 5% off (HSE06's 2%), at worst 31% high or 66% low, and the top frequency 3%. Across 120 crystals, r²SCAN's static permittivity was typically 4% off below 20, and 21% above. Our DFT code gives the electrons' response and force constants. A repeat uses VASP. Our own scripts take slopes where runs give only forces or Berry phases, impose symmetry and sum rules, find the modes, and apply Gonze and Lee's formulas."}, "caution": "Some of these results are doubtful; see the notes after them.", "structure": {"cell": {"a": 5.446}, "sites": [["Ga", "4a", 0, 0, 0], ["P", "4c", 0.25, 0.25, 0.25]], "relaxed_in": "PBE+D3", "starting_structure": "a measured one from the Crystallography Open Database"}, "values": {"electronic_permittivity": 10.36, "static_permittivity": 12.4, "refractive_index": 3.218, "birefringence": 0, "lowest_optical_vibration_at_Γ_in_cm⁻¹": 359, "highest_vibration_at_Γ_without_the_longitudinal_shift_in_cm⁻¹": 359, "highest_vibration_at_Γ_with_the_longitudinal_shift_in_cm⁻¹": 392}, "notes_on_the_results": {"notes": ["Our DFT code calculated the response to a field and the vibrations at Γ by perturbation theory in PBE+D3, for the relaxed crystal. The k-mesh may be coarse for the vibrations. It wasn't refined further, since a small error in their forces would change the static permittivity by under 4%.", "Electronic permittivity ε∞, with the ions held: 10.36. Well below the gap and above the vibrations, the mean gives a refractive index of 3.218.", "Born charges in e, as means over directions: Ga +2.14, P −2.14.", "Static permittivity, with the ions free and the cell held: 12.4. The ions' part comes from the vibration at 359 cm⁻¹, whose kinetic energy is 69% P and 31% Ga.", "Optical vibrations at Γ, without the longitudinal shift, in cm⁻¹: 359* (×3). Those marked * are infrared-active. With the field that a long polar wave brings, the highest frequency in any direction is 392 cm⁻¹."]}, "run_times": {"this_calculation": ["Our DFT code, PBE+D3 DFPT Γ-point phonons, permittivity and Born charges with their ground state (2 atoms, 7×7×7 k-mesh, 10×10×10 non-uniform k-mesh for the field's response in a reduced basis): 25 s on 4 vCPUs (Intel Xeon)."]}}